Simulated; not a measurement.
{"step": "Al(CH3)2Cl* → Al(CH3)Cl* + CH3*", "covered_by": "Cl*, 7 in the cell, or 7.5 a nm²", "face": "NiAl(110)", "about": "Part of a network of reactions for the thermal atomic layer deposition of NiAl on itself. The slab was cut from the crystal at rev-vdW-DF2's lattice (a = 2.881 Å), and is 6.2 Å thick, with its lowest 50% of atoms held and Al and Ni outermost. In rev-vdW-DF2 it had the lowest surface energy of 8 endings of 5 low-index faces that aren't polar, each in its smallest cell, at chemical potentials midway between those of the film's equilibria with its two neighbouring solids. In rev-vdW-DF2's tests of this slab with Cl, CO and an adatom, a finer k-mesh than the energies' moved an energy of adsorption by up to 0.02 eV (1.2%), a wider cell (where the site was the same) by 0.01 eV (1.1%), and more held layers by 0.04 eV (2.9%), where the percentages are of those energies' mean size.", "method": "Plane-wave PAW DFT in our DFT code. rev-vdW-DF2 made the structures and vibrations, from starts that learned potentials proposed, and r²SCAN+rVV10, optB88-vdW and RPBE are single points on those structures. optB88-vdW is close kin to rev-vdW-DF2, so their agreement shows little. RPBE has no dispersion, so it binds large fragments too weakly, to the slab and to each other. A star marks what is adsorbed. Energies are electronic, with no zero-point energy unless they say so. PET-MAD ran with D3 dispersion. The slab is Al32Ni32, with its lowest 32 atoms held, in a cell of 0.94 nm² by 25 Å, with a dipole correction. Its k-mesh is 2×2 shifted for structures and 3×3 for energies, which are extrapolated from a Gaussian smearing of 0.2 eV. Each energy had a search for lower electronic states. rev-vdW-DF2's also tested for a magnet, and the other methods have spin only where it found one. In a bond or a structure the slab's atoms are marked (s) and the layer's (l), and z is from the slab's highest atom under the layer alone. Atoms count as bonded within 1.22 times the sum of their covalent radii plus 0.1 Å, and hollows of different stacking aren't told apart. Wavenumbers are with the slab held still, so by the reduced mass the stretch of a bond to one of its atoms is too low, by up to about half where that atom is much the lighter. The layer is held still too, so the stretch of a heavy atom's bond to one of its light atoms can be several times too low. The layer's copies are spectators, and whatever the equation names is added to them. Every structure has that same count, which stay whole on the slab but are arranged anew, and its energy is taken against the layer alone, as its own search arranged it, which needn't be the lowest way. What is added can squeeze the spectators into the rest of a small cell, which can cost more than on a wide face at this coverage. Only a metal atom that is added, bare or in a complex, may bond to spectators, and not if one of its ligands is their like. Any other bond to one counts as another species, and so as another step. Whether such a layer would form, or last at a process's temperature, isn't tested here. Each reactant and product is at its lowest found, in a cell of its own with the whole layer. But Al(CH3)2Cl* was sought by landing the free molecule, so a lower form may lie behind a barrier. A path may pass through such a form, and the values still count from the given one.", "the_layer_alone_in_rev-vdW-DF2": {"copies_by_their_bonds": {"Cl to 2 Al and 1 Ni": 7}}, "search": "The learned potential PET-MAD began 36 scans and 80 guesses with the bonds half made, tried tops in 64 further arrangements of the spectators, and refined the lowest. DFT tried 1 of its lowest paths, and a lower one may exist. Moves between sites, of the spectators too, are taken to be faster than the step.", "known_errors": ["Against 15 barriers of small molecules on Ru, Rh, Ir and NiAl, derived from measurements (three are those of functionals that match molecular beams, one of them RPBE), the mean absolute error was 0.41 eV (46% of the mean size) in rev-vdW-DF2, 0.50 (55%) in r²SCAN+rVV10, 0.35 (39%) in optB88-vdW and 0.16 (18%) in RPBE. On average rev-vdW-DF2 put the 7 from the gas 0.56 eV (77%) too low, the 5 splittings on the surface 0.29 eV (31%) too low and the 3 recombinations 0.28 eV (22%) too high. In rev-vdW-DF2, 29 differences between them of over 0.2 eV (0.87 on average) were 58% off, and 86% had the right sign. So rev-vdW-DF2 missed our pass mark (0.2 eV and 25%, with differences under 50% off and 85% right in sign). RPBE met it. Trends between faces are barely tested. No measured case had a halogen, a precursor or a large ligand, or was on Mo or a silicide.", "In all 26 whole reactions that were checked against tabulated enthalpies (of metal halides, carbonyls and RuO₄), all four methods put the way from the gaseous precursor to the film too far uphill, by a mean 1.6 to 1.9 eV a molecule (47% to 57% of the mean size). Their spread doesn't show this error, and how it's shared among the steps is unknown.", "That check is of clean faces. Among spectators only two values were checked, water's binding among O on Ru and CO's barrier to burning among O on Rh (with 0.44 of a layer, against the measured 0.5), and the mean absolute error was 0.18 eV (20% of the mean size) in rev-vdW-DF2, 0.33 (37%) in r²SCAN+rVV10, 0.18 (21%) in optB88-vdW and 0.27 (30%) in RPBE. These are too few for a pass.", "A lower arrangement may exist. A fragment that is no step's reactant has seldom had such a start.", "Of 161 random states and tops on covered faces, a search twice as long from another seed found one lower by over 0.1 eV for 29 (18%), by 1.12 eV at most, and only a higher one for 25. It found one for 1 of the 2 that had none.", "In 14 random cases with no spin in the narrower cells, VASP's r²SCAN+rVV10 gave the saddles' heights over their two ends within 0.008 eV of this program's on average (1.0% of their mean size), and 0.04 eV at worst."], "outcome": "On the lowest proposed path DFT couldn't converge this step's saddle, so the barrier is only an estimate, which may be too high or too low. The top is no stationary point: DFT relaxed it with its reacting coordinates held where PET-MAD's path was highest, and with springs on any other bond within the adsorbate that was about to part. ", "top_above_the_reactants_eV": {"clean": {"rev-vdW-DF2": 0.27, "r²SCAN+rVV10": 0.26, "optB88-vdW": 0.29, "RPBE": 0.32}}, "top_above_the_free_molecule_eV": {"clean": {"rev-vdW-DF2": -0.89, "r²SCAN+rVV10": -1.02, "optB88-vdW": -0.92, "RPBE": 0.06}}, "in_rev-vdW-DF2": {"apart": {"Al(CH3)2Cl*": "Al to 1 Ni; Cl to 1 Al", "CH3*": "C to 1 Ni"}, "at_the_top": {"bonds_to_the_slab_Å": {"Al1–Ni(s)": [2.47], "Al1–Al(s)": [3.16], "C6–Al(s)": [2.07]}, "own_bonds_Å": {"Al1–C2": 1.99, "Al1–C6": 2.42, "Al1–Cl10": 2.18}, "bader_charge_e": -0.11, "bader_charges_e": {"Al1": 2.06, "C2": -0.69, "C6": -0.8, "Cl10": -0.79}, "work_function_eV": {"the_layer_alone": 5.04, "with_it": 5.43}, "wavenumbers_cm-1": "43 57 94 112 141 183 206 222 248 294 308 393 422 486 580 634 644 708 1167 1176 1368 1393 1408 1425 2835 2937 2943 3019 3021 3051", "to_the_nearest_spectators_Å": ["H3–Cl(l) 2.74", "C2–Cl(l) 2.99", "Cl10–Cl(l) 3.03"], "structure_Å": "Al1 0.00 0.00 2.28; C2 -1.54 0.38 3.48; H3 -2.43 0.81 3.01; H4 -1.14 1.12 4.19; H5 -1.85 -0.51 4.06; C6 0.88 -2.25 2.39; H7 0.99 -3.32 2.64; H8 0.01 -2.00 3.04; H9 1.79 -1.76 2.76; Cl10 1.54 0.83 3.59; Al(s) 0.70 -2.39 0.33; Ni(s) -0.15 -0.08 -0.18; Cl(l) -4.31 2.36 1.73; Cl(l) -3.42 -1.29 1.85; Cl(l) 3.67 -0.06 1.63"}}, "notes": ["In RPBE the reactant lies above the free molecule at this structure, so barriers and rates from that state mean little there."], "doubts": ["Some of these results are doubtful; see the notes after them."], "notes_on_the_results": {"doubts": ["In rev-vdW-DF2 4 of 6 starts of Al(CH3)2Cl* didn't stay as they were. The lowest of those bonded to a spectator, or changed or pushed off one, 0.72 eV below the given state, which may be short-lived."]}, "run_times": ["a search for a fragment's layers with the learned potential PET-MAD (80 atoms): 1,263 s on 16 vCPUs (AMD EPYC).", "anneals by molecular dynamics, and relaxations with a learned potential, and not DFT (71 atoms): 109 s on one shared H100.", "relaxations with a learned potential, and not DFT (71 atoms): 2 s on one shared H100.", "rev-vdW-DF2 relaxation of a slab in our DFT code, 5 runs (71 atoms): 41 to 86 s each on 16 vCPUs (AMD EPYC, Intel Xeon).", "rev-vdW-DF2 single point on a slab in our DFT code, with a search for lower electronic states, 4 runs (71 to 81 atoms): 23 to 385 s each on 16 vCPUs (AMD EPYC).", "a search for a fragment's poses with the learned potential PET-MAD (74 atoms): 633 s on 16 vCPUs (AMD EPYC).", "a search for a step's saddles with the learned potential PET-MAD, 2 runs (74 to 81 atoms): 426 to 2,888 s each on 16 vCPUs (AMD EPYC).", "a search for a fragment's poses among spectators with the learned potential PET-MAD (81 atoms): 435 s on 16 vCPUs (AMD EPYC).", "rev-vdW-DF2 search for a saddle and its ends in our DFT code, with the learned potential PET-MAD choosing the steps (81 atoms): 659 s on 16 vCPUs (AMD EPYC).", "r²SCAN+rVV10 single point on a slab in our DFT code, with a search for lower electronic states, 2 runs (71 to 81 atoms): 127 to 231 s each on 16 vCPUs (AMD EPYC, Intel Xeon).", "optB88-vdW single point on a slab in our DFT code, with a search for lower electronic states, 2 runs (71 to 81 atoms): 79 to 113 s each on 16 vCPUs (Intel Xeon).", "RPBE single point on a slab in our DFT code, with a search for lower electronic states, 2 runs (71 to 81 atoms): 24 to 74 s each on 16 vCPUs (AMD EPYC, Intel Xeon).", "rev-vdW-DF2 force constants of an adsorbate by finite differences in our DFT code, 2 runs (81 atoms): 397 to 484 s each on 16 vCPUs (AMD EPYC)."]}